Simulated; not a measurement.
{"formula": "GeNF", "space_group": "Cmc2_1", "property": "spin–orbit splittings at the band edges", "method": {"name": "r²SCAN with spin–orbit coupling", "program": "dft", "known_error": "In our tests on 11 semiconductors with no atom heavier than tellurium, r²SCAN's split-off energies were typically 5% under the measured ones (in Carrier and Wei, arXiv:cond-mat/0403409), while its gaps are usually too narrow, and its spin splittings have had only one test against measurement (Sakano et al., arXiv:1205.3005)."}, "notes": ["The bands, and so the gap, were made self-consistent with spin–orbit coupling, with no atom moved.", "Coordinates of k are in the reciprocal axes of the conventional cell.", "The remaining notes are on the crystal's structure and ground state.", "The gap in r²SCAN+rVV10 is typically 20 to 30% too narrow, by our tests."], "structure": {"cell": {"a": 3.056, "b": 9.644, "c": 5.148}, "sites": [["Ge", "4a", 0, 0.1917, 0], ["N", "4a", 0, 0.2692, 0.3258], ["F", "4a", 0, 0.0159, 0.0668]], "relaxed_in": "r²SCAN+rVV10", "starting_structure": "a calculated one from the Alexandria database"}, "values": {"r²SCAN_gap_without_the_coupling_eV": 3.37, "r²SCAN_gap_with_the_coupling_eV": 3.37, "valence_top_at": "zone-boundary point k = (0, 1, 0)", "conduction_bottom_at": "Γ", "valence_spin_splitting_meV": 0, "valence_spin_splitting_coefficient_α_eV_Å": "under 0.05", "conduction_spin_splitting_meV": 0, "conduction_spin_splitting_coefficient_α_eV_Å": "under 0.05"}, "ground_state": {"method": "r²SCAN+rVV10", "program": "dft", "energy_above_hull_meV_per_atom": 15, "magnetic_order": "none"}, "notes_on_the_results": {"notes": ["Without the coupling, neither edge is a threefold level that lies clear of the other bands, so no split-off energy is given.", "Spins at the valence edge: the band's two branches lie within 1 meV of each other. Near the zone-boundary point k = (0, 1, 0) they have no splitting that is linear in k, or one with a coefficient under 0.05 eV Å.", "Spins at the conduction edge: the band's two branches lie within 1 meV of each other. Near Γ they have no splitting that is linear in k, or one with a coefficient under 0.05 eV Å."]}, "run_times": {"this_property": ["r²SCAN single point, 2 runs (6 atoms): 2 s (144 k-points) and 5 s (480 k-points) on 4 vCPUs (AMD EPYC).", "r²SCAN single point with band energies, 2 runs (6 atoms, 144 k-points): 3 s (bands at 29 k-points) and 6 s (bands at 166 k-points) on 4 vCPUs (AMD EPYC).", "r²SCAN+SOC single point with band energies (6 atoms, 144 k-points, with a search for the band edges): 23 s on 16 vCPUs (AMD EPYC).", "Together these used 7.2 vCPU-minutes."]}}